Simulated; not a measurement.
{"formula": "RuP2", "space_group": "Pnnm", "property": "relaxed structure and ground state", "method": {"name": "r²SCANh", "program": "dft", "in_general": "The crystal is relaxed with density functional theory in a plane-wave PAW code, using r²SCANh, a hybrid of r²SCAN with a tenth of exact exchange, with spin. DFT starts from a learned potential's guess (PET-MAD or PET-OMat) where that lies near the starting structure, and from the starting structure too where the guess goes far. A few collinear magnetic orders are tried wherever a moment survives, and the relaxation keeps the starting symmetry unless such an order lowers it. All this is at 0 K, for perfectly ordered crystals, without zero-point energy, spin–orbit coupling, a Hubbard U or long-range dispersion forces. Here r²SCAN relaxes each crystal first and searches its magnetic orders. r²SCANh then relaxes it again on a coarser k-mesh, and its energy is corrected to the usual mesh by the change that r²SCAN shows between the two. That leaves an error of about 2 meV per atom in an insulator, and up to 20 in a metal. Where both functionals give a crystal no moments and a gap of over 0.15 eV, and r²SCAN shows that the coarser mesh displaces its structure, that is corrected in the same way."}, "structure": {"cell": {"a": 5.101, "b": 5.888, "c": 2.88}, "sites": [["Ru", "2a", 0, 0, 0], ["P", "4g", 0.1629, 0.3738, 0]], "relaxed_in": "r²SCANh", "starting_structure": "a measured one from the Crystallography Open Database", "before_relaxation": {"space_group": "Pnnm", "cell": {"a": 5.117, "b": 5.892, "c": 2.871}, "sites": [["Ru", "2a", 0, 0, 0], ["P", "4g", 0.1617, 0.3727, 0]]}}, "values": {"volume_Å3_per_atom": 14.42, "density_g_per_cm3": 6.26, "formation_energy_eV_per_atom": -0.768, "band_gap_eV": 1.08, "least_direct_gap_eV": 1.71, "magnetic_order": "none"}, "measured": ["Measured at an unlisted temperature: a = 5.117 Å, b = 5.892 Å and c = 2.871 Å (Acta Chemica Scandinavica A 31, 253, 1977; COD 9009913). The relaxed volume is 0.1% smaller. In the measured cell, the relaxed fractional coordinates put every atom within 0.01 Å of its measured place."], "notes_on_the_results": {"notes": ["Relaxed RuP₂: space group Pnnm, 6 atoms in the primitive cell, 14.42 Å³ per atom, 6.26 g/cm³", "Neighbours: Ru has 6 P (2 at 2.35 and 4 at 2.36 Å) and 2 Ru at 2.88 Å [RuP₆ octahedron, angles 75 to 105°]. P has 1 P at 2.23 Å and 3 Ru (1 at 2.35 and 2 at 2.36 Å).", "Formation energy: −0.768 eV per atom, from hcp Ru (space group P6_3/mmc) and black P (space group Cmce; measured enthalpies start from red P or else from white P, which lies higher).", "Magnetism: no moments. No lower state with moments came from a search in r²SCAN, or from a start with high spins in r²SCANh.", "r²SCAN had relaxed the crystal to 14.58 Å³ per atom.", "Band gap (r²SCANh): 1.08 eV, indirect, from the zone-boundary point k = (0, 0.5, 0.5) to a point near k = (0, 0, 0.22). The least direct gap is 1.71 eV, at a point near k = (0, 0.26, 0.24). On this structure r²SCAN's gap is 0.62 eV, from a point near k = (0.49, 0.5, 0.14) to a point near k = (0, 0, 0.22), and its least direct gap is 1.13 eV. Here k is in the reciprocal axes of the conventional cell."]}, "run_times": {"this_calculation": ["r²SCAN single point, 5 runs (6 atoms): from 6 s (108 k-points, spin-polarised) to 9 s (480 k-points) on 4 vCPUs (Intel Xeon), summing to 36 s.", "r²SCAN relaxation (6 atoms, 216 k-points, 6 steps): 11 s on 4 vCPUs (Intel Xeon).", "r²SCANh single point, 3 runs (6 atoms): from 14 s (108 k-points, spin-polarised) to 31 s (250 k-points) on 16 vCPUs (Intel Xeon), summing to 61 s.", "r²SCANh single point (6 atoms, 108 k-points, spin-polarised): 44 s on 16 vCPUs (Intel Xeon).", "r²SCANh relaxation (6 atoms, 108 k-points, 7 steps): 22 s on 16 vCPUs (Intel Xeon).", "r²SCAN single point with band energies, 3 runs (6 atoms, 270 k-points): from 7 s (bands at 17 k-points) to 13 s (bands at 257 k-points) on 4 vCPUs (Intel Xeon), summing to 30 s.", "r²SCANh single point with band energies (6 atoms, 250 k-points, bands at 7 k-points): 12 s on 16 vCPUs (AMD EPYC).", "Together these used 42 vCPU-minutes."]}}